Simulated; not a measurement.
{"formula": "VTc2O8", "space_group": "C2/m", "property": "band gap", "method": {"name": "HSE06, without phonons or spin–orbit coupling", "program": "dft", "known_error": "In our tests on seven magnetic oxides of Ti or V, HSE06's gap was 0.9 to 2.2 eV wider than the measured one."}, "notes": ["Whether the gap is direct is judged in the zone of the magnetic cell, which is twice as large as the crystal's primitive cell and folds its bands.", "HSE06 can hold up moments and open a false gap in a compound that is really a metal, as many with one d electron or a mixed valence are.", "The remaining notes are on the crystal's structure and ground state.", "r²SCAN+rVV10 can choose the wrong magnetic order, or give one to a crystal that really has none."], "caution": "The crystal's structure or ground state is in some doubt; see the notes after the results.", "values": {"band_gap_eV": 0.78, "gap_type": "indirect", "least_direct_gap_eV": 1.01}, "structure": {"cell": {"a": 9.691, "b": 5.607, "c": 5.876, "beta": 90.17}, "sites": [["V", "2a", 0, 0, 0], ["Tc", "4i", 0.3367, 0, 0.2902], ["O", "4i", 0.1735, 0, 0.1649], ["O", "4i", 0.325, 0, 0.5785], ["O", "8j", 0.0758, 0.2466, 0.8006]], "relaxed_in": "r²SCAN+rVV10", "starting_structure": "a calculated one from the Alexandria database"}, "ground_state": {"method": "r²SCAN+rVV10", "program": "dft", "energy_above_hull_meV_per_atom": 76, "band_gap_eV": 0.13, "magnetic_order": "antiferromagnetic"}, "notes_on_the_results": {"notes": ["The remaining notes are on the crystal's structure and ground state.", "The crystal's relaxation began in space group P-3m1 with 11 atoms in the primitive cell, and didn't keep that symmetry.", "A non-collinear magnetic order, of which none was calculated, is likely to be lower."]}, "run_times": {"this_property": ["HSE06 single point with band energies, 2 runs (22 atoms, 30 k-points, bands at 4 k-points, spin-polarised): 34 to 97 s each on 16 vCPUs.", "PBEsol+U single point, 2 runs (22 atoms, 12 k-points, spin-polarised): 9 to 11 s each on 4 vCPUs (Intel Xeon).", "PBEsol+U search for the lowest filling of the orbitals (22 atoms, 12 k-points, spin-polarised, light settings): 34 s on 4 vCPUs (Intel Xeon).", "Together these used 39 vCPU-minutes."]}}